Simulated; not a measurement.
{"formula": "MnV2O6", "space_group": "C2/c", "property": "effective masses", "method": {"name": "r²SCAN+U without spin–orbit coupling or phonons, as the bare bands' conductivity masses, averaged over each edge's carriers at 300 K", "program": "The DFT code and BoltzTraP2 26.3.1"}, "notes": ["A carrier's mass is the harmonic mean over directions.", "The distance to the next band is the least at one k-point, among the states within 0.1 eV of the edge.", "A density-of-states mass is that of one band with both spins which would hold as many carriers.", "The moments are held in their order, which a real crystal may have lost at 300 K. Another order, even of nearly the same energy, can halve or double a heavy mass.", "These masses can depend strongly on the U, and with the same U two codes differed by a quarter in one of our tests. Real carriers in such a crystal may hop as small polarons, which are left out.", "Coordinates of k are in the reciprocal axes of the conventional cell.", "The remaining notes are on the crystal's structure and ground state.", "In our tests on oxides of divalent Mn or Ni, the gap in r²SCAN with a U was mostly too narrow, by up to 1.8 eV.", "r²SCAN+U can choose the wrong magnetic order, or give one to a crystal that really has none."], "caution": "Some of these results are doubtful; see the notes after them.", "structure": {"cell": {"a": 10.136, "b": 9.138, "c": 5.835, "beta": 110.81}, "sites": [["Mn", "4e", 0, 0.0896, 0.25], ["V", "8f", 0.2016, 0.4116, 0.244], ["O", "8f", 0.1206, 0.0765, 0.641], ["O", "8f", 0.1393, 0.4952, 0.9514], ["O", "8f", 0.1487, 0.24, 0.2211]], "relaxed_in": "r²SCAN+U (U = 1.7 eV on Mn and 1 eV on V)", "starting_structure": "a calculated one from the Materials Project"}, "values": {"electron_mass_mₑ": 4.9, "electron_masses_by_direction_mₑ": {"at 10° from [10−1]": 2.8, "at 22° from [101]": 6.3, "along b": 10}, "electron_density_of_states_mass_mₑ": 4.7, "effective_density_of_conduction_states_at_300_K_per_cm3": 2.5e+20, "conduction_bottom_at": "near k = (0.75, 0.02, −0.34)", "distance_to_the_next_conduction_band_of_its_spin_eV": 0.0, "distance_to_the_conduction_bottom_of_the_other_spin_eV": 0.14, "hole_mass_mₑ": 7.3, "hole_masses_by_direction_mₑ": {"at 2° from [10−1]": 4.7, "along b": 9.8, "at 26° from the normal to the ab plane": 10}, "hole_density_of_states_mass_mₑ": 4.0, "effective_density_of_valence_states_at_300_K_per_cm3": 2e+20, "valence_top_at": "zone-boundary point k = (1, 0, 0)", "distance_to_the_next_valence_band_of_its_spin_eV": 0.01, "distance_to_the_valence_top_of_the_other_spin_eV": 1.59}, "ground_state": {"method": "r²SCAN+U", "program": "dft", "energy_above_hull_meV_per_atom": 0, "magnetic_order": "ferromagnetic"}, "notes_on_the_results": {"on_the_method": {"known_error": "We have no test on magnets or on bands as narrow as its electrons' and holes', whose masses depend strongly on the functional and the U, and whose real carriers often hop as small polarons."}}, "run_times": {"this_property": ["r²SCAN+U single point with band energies, 7 runs (18 atoms, 160 k-points, spin-polarised): from 19 s (bands at 12 k-points) to 57 s (bands at 320 k-points) on 16 vCPUs (AMD EPYC), summing to 3.9 min.", "BoltzTraP2, band interpolation and Boltzmann transport (18 atoms, 12 bands, 495 irreducible k-points): 35 s on 4 vCPUs (AMD EPYC).", "Together these used 65 vCPU-minutes."]}}